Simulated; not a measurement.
{"series": "On the (111) face of a fluorite difluoride, SiCl₂(CH₃)₂ hands one Cl to a metal atom, and leaves with one of the surface's halogen atoms", "what_changes": "the compound", "about": "These values are gathered from the members' own records, and the series may have further members that aren't given here. A pair of members is compared in the methods that have both. The methods disagree on it if two put it in opposite orders, each by more than any stated margin, and it's otherwise too close to tell if one is within that margin. Signs are counted likewise. A percentage is null where the mean size is within the margin. Agreement between methods doesn't show that they're right.", "quantities": [{"quantity": "the barrier from the lowest earlier minimum on the surface to the saddle, in eV", "methods_and_checks": ["A model of a step in thermal atomic layer etching. Materials and reagents are varied systematically, so this pair needn't be a known or workable etch. A star marks what is bound to the surface. Each gas is the one written molecule, though some would condense or form dimers, as those of Al and Ga do strongly. Plane-wave PAW DFT on slabs in the DFT code, with no zero-point terms. A learned potential proposed the structures, r²SCAN+rVV10 converged them, and any other method is a single point on those. This sort missed our check against the temperatures at which chlorosilanes begin to exchange Cl for F on fluoride powders, which tests only an order. Over 14 cases, the path's highest point over the free reagent in r²SCAN+rVV10 put 16 of 22 like pairs (73%) in the measured order, where the mark was 75% and chance gives 50%. No other reagent or sort of surface was tested. Si(CH₃)₄, which doesn't react, lay above SiCl₄ on 5 of the 5 fluorides that have both values, where the mark was 5 of 6. No single step's measured barrier was found. RPBE has no dispersion term, so can put a state that dispersion binds, as it does a large adsorbed molecule, far too high. The methods' agreement is therefore also counted without it. A search with twice the effort and another seed led DFT to a highest saddle or a product over 0.1 eV lower in 8 of 28 repeated cases (by up to 1.19 eV), and to another sort of outcome in 3. On bare oxides alone, it found a lower one in 4 of 7. "], "members": [{"member": "CaF₂", "note": "F* + SiCl₂(CH₃)₂ → Cl* + SiFCl(CH₃)₂. Si goes to a bridging F of the same Ca atom. Its own record lists a doubt.", "r²SCAN+rVV10": 0.46, "HSE06-D3(BJ)": 0.45, "rev-vdW-DF2": 0.55, "RPBE": 0.86, "ωB97M-V": 0.52}, {"member": "PbF₂", "note": "F* + SiCl₂(CH₃)₂ → Cl* + SiFCl(CH₃)₂. Si goes to a bridging F that isn't bonded to that Pb atom. Another pose relaxed to a reacted state, so there may be an easier way. With a first anionic ligand this site rebuilds locally, which in three cases gained only 0.1 to 0.2 eV in r²SCAN+rVV10. The other methods probably differ mostly over that, and not over the exchange. The vacancy rebuilds likewise. It's on the prepared surface, which can rebuild to a lower form. Its own record lists a doubt.", "r²SCAN+rVV10": 0.21, "HSE06-D3(BJ)": 0.26, "rev-vdW-DF2": 0.28, "RPBE": 0.52, "ωB97M-V": 0.19}], "agreement": {"margin": 0.03, "all methods but RPBE": {"on_each_member's_sign": {"agree": 2, "disagree": 0}, "on_each_pair's_order": {"agree": 1, "disagree": 0}}, "all methods": {"on_each_member's_sign": {"agree": 2, "disagree": 0}, "on_each_pair's_order": {"agree": 1, "disagree": 0}}, "HSE06-D3(BJ) against r²SCAN+rVV10": {"on_each_member's_sign": {"agree": 2, "disagree": 0}, "on_each_pair's_order": {"agree": 1, "disagree": 0}, "mean_difference": 0.02, "mean_absolute_difference_as_percent_of_the_mean_size": 9.0, "mean_absolute_difference_in_changes_between_members_as_percent_of_their_mean_size": 24.0}, "rev-vdW-DF2 against r²SCAN+rVV10": {"on_each_member's_sign": {"agree": 2, "disagree": 0}, "on_each_pair's_order": {"agree": 1, "disagree": 0}, "mean_difference": 0.08, "mean_absolute_difference_as_percent_of_the_mean_size": 23.9, "mean_absolute_difference_in_changes_between_members_as_percent_of_their_mean_size": 8.0}, "ωB97M-V against r²SCAN+rVV10": {"on_each_member's_sign": {"agree": 2, "disagree": 0}, "on_each_pair's_order": {"agree": 1, "disagree": 0}, "mean_difference": 0.02, "mean_absolute_difference_as_percent_of_the_mean_size": 11.9, "mean_absolute_difference_in_changes_between_members_as_percent_of_their_mean_size": 32.0}, "RPBE against r²SCAN+rVV10": {"on_each_member's_sign": {"agree": 2, "disagree": 0}, "on_each_pair's_order": {"agree": 1, "disagree": 0}, "mean_difference": 0.355, "mean_absolute_difference_as_percent_of_the_mean_size": 106.0, "mean_absolute_difference_in_changes_between_members_as_percent_of_their_mean_size": 36.0}}}, {"quantity": "the largest rise on the whole way from the reactants to the products, any desorption included, in eV", "methods_and_checks": ["A model of a step in thermal atomic layer etching. Materials and reagents are varied systematically, so this pair needn't be a known or workable etch. A star marks what is bound to the surface. Each gas is the one written molecule, though some would condense or form dimers, as those of Al and Ga do strongly. Plane-wave PAW DFT on slabs in the DFT code, with no zero-point terms. A learned potential proposed the structures, r²SCAN+rVV10 converged them, and any other method is a single point on those. This sort missed our check against the temperatures at which chlorosilanes begin to exchange Cl for F on fluoride powders, which tests only an order. Over 14 cases, the path's highest point over the free reagent in r²SCAN+rVV10 put 16 of 22 like pairs (73%) in the measured order, where the mark was 75% and chance gives 50%. No other reagent or sort of surface was tested. Si(CH₃)₄, which doesn't react, lay above SiCl₄ on 5 of the 5 fluorides that have both values, where the mark was 5 of 6. No single step's measured barrier was found. RPBE has no dispersion term, so can put a state that dispersion binds, as it does a large adsorbed molecule, far too high. The methods' agreement is therefore also counted without it. A search with twice the effort and another seed led DFT to a highest saddle or a product over 0.1 eV lower in 8 of 28 repeated cases (by up to 1.19 eV), and to another sort of outcome in 3. On bare oxides alone, it found a lower one in 4 of 7. "], "members": [{"member": "CaF₂", "note": "F* + SiCl₂(CH₃)₂ → Cl* + SiFCl(CH₃)₂. Si goes to a bridging F of the same Ca atom. Its own record lists a doubt.", "r²SCAN+rVV10": 0.56, "HSE06-D3(BJ)": 0.63, "rev-vdW-DF2": 0.55, "RPBE": 1.21, "ωB97M-V": 0.54}, {"member": "PbF₂", "note": "F* + SiCl₂(CH₃)₂ → Cl* + SiFCl(CH₃)₂. Si goes to a bridging F that isn't bonded to that Pb atom. Another pose relaxed to a reacted state, so there may be an easier way. With a first anionic ligand this site rebuilds locally, which in three cases gained only 0.1 to 0.2 eV in r²SCAN+rVV10. The other methods probably differ mostly over that, and not over the exchange. The vacancy rebuilds likewise. It's on the prepared surface, which can rebuild to a lower form. In r²SCAN+rVV10 it is the leaving molecule's desorption (with any later settling of the surface), after the exchange, from the most strongly bound state that a separate search found, into which no path was calculated. Along the path alone it's 0.21 eV. Its own record lists a doubt.", "r²SCAN+rVV10": 0.63, "HSE06-D3(BJ)": 0.77, "rev-vdW-DF2": 0.6, "RPBE": 1.0, "ωB97M-V": 0.68}], "agreement": {"margin": 0.03, "all methods but RPBE": {"on_each_member's_sign": {"agree": 2, "disagree": 0}, "on_each_pair's_order": {"agree": 1, "disagree": 0}}, "all methods": {"on_each_member's_sign": {"agree": 2, "disagree": 0}, "on_each_pair's_order": {"agree": 0, "disagree": 1}}, "HSE06-D3(BJ) against r²SCAN+rVV10": {"on_each_member's_sign": {"agree": 2, "disagree": 0}, "on_each_pair's_order": {"agree": 1, "disagree": 0}, "mean_difference": 0.105, "mean_absolute_difference_as_percent_of_the_mean_size": 17.6, "mean_absolute_difference_in_changes_between_members_as_percent_of_their_mean_size": 100.0}, "rev-vdW-DF2 against r²SCAN+rVV10": {"on_each_member's_sign": {"agree": 2, "disagree": 0}, "on_each_pair's_order": {"agree": 1, "disagree": 0}, "mean_difference": -0.02, "mean_absolute_difference_as_percent_of_the_mean_size": 3.4, "mean_absolute_difference_in_changes_between_members_as_percent_of_their_mean_size": 28.6}, "ωB97M-V against r²SCAN+rVV10": {"on_each_member's_sign": {"agree": 2, "disagree": 0}, "on_each_pair's_order": {"agree": 1, "disagree": 0}, "mean_difference": 0.015, "mean_absolute_difference_as_percent_of_the_mean_size": 5.9, "mean_absolute_difference_in_changes_between_members_as_percent_of_their_mean_size": 100.0}, "RPBE against r²SCAN+rVV10": {"on_each_member's_sign": {"agree": 2, "disagree": 0}, "on_each_pair's_order": {"agree": 0, "disagree": 1}, "mean_difference": 0.51, "mean_absolute_difference_as_percent_of_the_mean_size": 85.7, "mean_absolute_difference_in_changes_between_members_as_percent_of_their_mean_size": 400.0}}}, {"quantity": "the saddle's energy from the gas, in eV", "methods_and_checks": ["A model of a step in thermal atomic layer etching. Materials and reagents are varied systematically, so this pair needn't be a known or workable etch. A star marks what is bound to the surface. Each gas is the one written molecule, though some would condense or form dimers, as those of Al and Ga do strongly. Plane-wave PAW DFT on slabs in the DFT code, with no zero-point terms. A learned potential proposed the structures, r²SCAN+rVV10 converged them, and any other method is a single point on those. This sort missed our check against the temperatures at which chlorosilanes begin to exchange Cl for F on fluoride powders, which tests only an order. Over 14 cases, the path's highest point over the free reagent in r²SCAN+rVV10 put 16 of 22 like pairs (73%) in the measured order, where the mark was 75% and chance gives 50%. No other reagent or sort of surface was tested. Si(CH₃)₄, which doesn't react, lay above SiCl₄ on 5 of the 5 fluorides that have both values, where the mark was 5 of 6. No single step's measured barrier was found. RPBE has no dispersion term, so can put a state that dispersion binds, as it does a large adsorbed molecule, far too high. The methods' agreement is therefore also counted without it. A search with twice the effort and another seed led DFT to a highest saddle or a product over 0.1 eV lower in 8 of 28 repeated cases (by up to 1.19 eV), and to another sort of outcome in 3. On bare oxides alone, it found a lower one in 4 of 7. "], "members": [{"member": "CaF₂", "note": "F* + SiCl₂(CH₃)₂ → Cl* + SiFCl(CH₃)₂. Si goes to a bridging F of the same Ca atom. Its own record lists a doubt.", "r²SCAN+rVV10": -0.02, "HSE06-D3(BJ)": -0.14, "rev-vdW-DF2": 0.2, "RPBE": 1.21, "ωB97M-V": 0.05}, {"member": "PbF₂", "note": "F* + SiCl₂(CH₃)₂ → Cl* + SiFCl(CH₃)₂. Si goes to a bridging F that isn't bonded to that Pb atom. Another pose relaxed to a reacted state, so there may be an easier way. With a first anionic ligand this site rebuilds locally, which in three cases gained only 0.1 to 0.2 eV in r²SCAN+rVV10. The other methods probably differ mostly over that, and not over the exchange. The vacancy rebuilds likewise. It's on the prepared surface, which can rebuild to a lower form. Its own record lists a doubt.", "r²SCAN+rVV10": -0.27, "HSE06-D3(BJ)": -0.26, "rev-vdW-DF2": -0.04, "RPBE": 1.0, "ωB97M-V": -0.3}], "agreement": {"margin": 0.03, "all methods but RPBE": {"on_each_member's_sign": {"agree": 1, "disagree": 1}, "on_each_pair's_order": {"agree": 1, "disagree": 0}}, "all methods": {"on_each_member's_sign": {"agree": 0, "disagree": 2}, "on_each_pair's_order": {"agree": 1, "disagree": 0}}, "HSE06-D3(BJ) against r²SCAN+rVV10": {"on_each_member's_sign": {"agree": 1, "disagree": 0, "too_close_to_tell": 1}, "on_each_pair's_order": {"agree": 1, "disagree": 0}, "mean_difference": -0.055, "mean_absolute_difference_as_percent_of_the_mean_size": 44.8, "mean_absolute_difference_in_changes_between_members_as_percent_of_their_mean_size": 52.0}, "rev-vdW-DF2 against r²SCAN+rVV10": {"on_each_member's_sign": {"agree": 1, "disagree": 0, "too_close_to_tell": 1}, "on_each_pair's_order": {"agree": 1, "disagree": 0}, "mean_difference": 0.225, "mean_absolute_difference_as_percent_of_the_mean_size": 155.2, "mean_absolute_difference_in_changes_between_members_as_percent_of_their_mean_size": 4.0}, "ωB97M-V against r²SCAN+rVV10": {"on_each_member's_sign": {"agree": 1, "disagree": 0, "too_close_to_tell": 1}, "on_each_pair's_order": {"agree": 1, "disagree": 0}, "mean_difference": 0.02, "mean_absolute_difference_as_percent_of_the_mean_size": 34.5, "mean_absolute_difference_in_changes_between_members_as_percent_of_their_mean_size": 40.0}, "RPBE against r²SCAN+rVV10": {"on_each_member's_sign": {"agree": 0, "disagree": 1, "too_close_to_tell": 1}, "on_each_pair's_order": {"agree": 1, "disagree": 0}, "mean_difference": 1.25, "mean_absolute_difference_as_percent_of_the_mean_size": 862.1, "mean_absolute_difference_in_changes_between_members_as_percent_of_their_mean_size": 16.0}}}, {"quantity": "the adsorption energy, in eV", "methods_and_checks": ["A model of a step in thermal atomic layer etching. Materials and reagents are varied systematically, so this pair needn't be a known or workable etch. A star marks what is bound to the surface. Each gas is the one written molecule, though some would condense or form dimers, as those of Al and Ga do strongly. Plane-wave PAW DFT on slabs in the DFT code, with no zero-point terms. A learned potential proposed the structures, r²SCAN+rVV10 converged them, and any other method is a single point on those. This sort missed our check against the temperatures at which chlorosilanes begin to exchange Cl for F on fluoride powders, which tests only an order. Over 14 cases, the path's highest point over the free reagent in r²SCAN+rVV10 put 16 of 22 like pairs (73%) in the measured order, where the mark was 75% and chance gives 50%. No other reagent or sort of surface was tested. Si(CH₃)₄, which doesn't react, lay above SiCl₄ on 5 of the 5 fluorides that have both values, where the mark was 5 of 6. No single step's measured barrier was found. RPBE has no dispersion term, so can put a state that dispersion binds, as it does a large adsorbed molecule, far too high. The methods' agreement is therefore also counted without it. A search with twice the effort and another seed led DFT to a highest saddle or a product over 0.1 eV lower in 8 of 28 repeated cases (by up to 1.19 eV), and to another sort of outcome in 3. On bare oxides alone, it found a lower one in 4 of 7. "], "members": [{"member": "CaF₂", "note": "F* + SiCl₂(CH₃)₂ → Cl* + SiFCl(CH₃)₂. Its own record lists a doubt.", "r²SCAN+rVV10": -0.48, "HSE06-D3(BJ)": -0.59, "rev-vdW-DF2": -0.36, "RPBE": 0.35, "ωB97M-V": -0.47}, {"member": "PbF₂", "note": "F* + SiCl₂(CH₃)₂ → Cl* + SiFCl(CH₃)₂. The gas is bound as an adduct, by its Si to the surface's F. With a first anionic ligand this site rebuilds locally, which in three cases gained only 0.1 to 0.2 eV in r²SCAN+rVV10. The other methods probably differ mostly over that, and not over the exchange. The vacancy rebuilds likewise. It's on the prepared surface, which can rebuild to a lower form. Its own record lists a doubt.", "r²SCAN+rVV10": -0.71, "HSE06-D3(BJ)": -0.79, "rev-vdW-DF2": -0.41, "RPBE": 0.57, "ωB97M-V": -0.69}], "agreement": {"margin": 0.03, "all methods but RPBE": {"on_each_member's_sign": {"agree": 2, "disagree": 0}, "on_each_pair's_order": {"agree": 1, "disagree": 0}}, "all methods": {"on_each_member's_sign": {"agree": 0, "disagree": 2}, "on_each_pair's_order": {"agree": 0, "disagree": 1}}, "HSE06-D3(BJ) against r²SCAN+rVV10": {"on_each_member's_sign": {"agree": 2, "disagree": 0}, "on_each_pair's_order": {"agree": 1, "disagree": 0}, "mean_difference": -0.095, "mean_absolute_difference_as_percent_of_the_mean_size": 16.0, "mean_absolute_difference_in_changes_between_members_as_percent_of_their_mean_size": 13.0}, "rev-vdW-DF2 against r²SCAN+rVV10": {"on_each_member's_sign": {"agree": 2, "disagree": 0}, "on_each_pair's_order": {"agree": 1, "disagree": 0}, "mean_difference": 0.21, "mean_absolute_difference_as_percent_of_the_mean_size": 35.3, "mean_absolute_difference_in_changes_between_members_as_percent_of_their_mean_size": 78.3}, "ωB97M-V against r²SCAN+rVV10": {"on_each_member's_sign": {"agree": 2, "disagree": 0}, "on_each_pair's_order": {"agree": 1, "disagree": 0}, "mean_difference": 0.015, "mean_absolute_difference_as_percent_of_the_mean_size": 2.5, "mean_absolute_difference_in_changes_between_members_as_percent_of_their_mean_size": 4.3}, "RPBE against r²SCAN+rVV10": {"on_each_member's_sign": {"agree": 0, "disagree": 2}, "on_each_pair's_order": {"agree": 0, "disagree": 1}, "mean_difference": 1.05, "mean_absolute_difference_as_percent_of_the_mean_size": 177.3, "mean_absolute_difference_in_changes_between_members_as_percent_of_their_mean_size": 195.7}}}, {"quantity": "the reaction energy, in eV", "methods_and_checks": ["A model of a step in thermal atomic layer etching. Materials and reagents are varied systematically, so this pair needn't be a known or workable etch. A star marks what is bound to the surface. Each gas is the one written molecule, though some would condense or form dimers, as those of Al and Ga do strongly. Plane-wave PAW DFT on slabs in the DFT code, with no zero-point terms. A learned potential proposed the structures, r²SCAN+rVV10 converged them, and any other method is a single point on those. This sort missed our check against the temperatures at which chlorosilanes begin to exchange Cl for F on fluoride powders, which tests only an order. Over 14 cases, the path's highest point over the free reagent in r²SCAN+rVV10 put 16 of 22 like pairs (73%) in the measured order, where the mark was 75% and chance gives 50%. No other reagent or sort of surface was tested. Si(CH₃)₄, which doesn't react, lay above SiCl₄ on 5 of the 5 fluorides that have both values, where the mark was 5 of 6. No single step's measured barrier was found. RPBE has no dispersion term, so can put a state that dispersion binds, as it does a large adsorbed molecule, far too high. The methods' agreement is therefore also counted without it. A search with twice the effort and another seed led DFT to a highest saddle or a product over 0.1 eV lower in 8 of 28 repeated cases (by up to 1.19 eV), and to another sort of outcome in 3. On bare oxides alone, it found a lower one in 4 of 7. "], "members": [{"member": "CaF₂", "note": "F* + SiCl₂(CH₃)₂ → Cl* + SiFCl(CH₃)₂. Its own record lists a doubt.", "r²SCAN+rVV10": -0.66, "HSE06-D3(BJ)": -0.7, "rev-vdW-DF2": -0.54, "RPBE": -0.4, "ωB97M-V": -0.66}, {"member": "PbF₂", "note": "F* + SiCl₂(CH₃)₂ → Cl* + SiFCl(CH₃)₂. With a first anionic ligand this site rebuilds locally, which in three cases gained only 0.1 to 0.2 eV in r²SCAN+rVV10. The other methods probably differ mostly over that, and not over the exchange. The vacancy rebuilds likewise. It's on the prepared surface, which can rebuild to a lower form. Its own record lists a doubt.", "r²SCAN+rVV10": -0.95, "HSE06-D3(BJ)": -0.63, "rev-vdW-DF2": -0.31, "RPBE": 0.42, "ωB97M-V": -0.89}], "agreement": {"margin": 0.03, "all methods but RPBE": {"on_each_member's_sign": {"agree": 2, "disagree": 0}, "on_each_pair's_order": {"agree": 0, "disagree": 1}}, "all methods": {"on_each_member's_sign": {"agree": 1, "disagree": 1}, "on_each_pair's_order": {"agree": 0, "disagree": 1}}, "HSE06-D3(BJ) against r²SCAN+rVV10": {"on_each_member's_sign": {"agree": 2, "disagree": 0}, "on_each_pair's_order": {"agree": 0, "disagree": 1}, "mean_difference": 0.14, "mean_absolute_difference_as_percent_of_the_mean_size": 22.4, "mean_absolute_difference_in_changes_between_members_as_percent_of_their_mean_size": 124.1}, "rev-vdW-DF2 against r²SCAN+rVV10": {"on_each_member's_sign": {"agree": 2, "disagree": 0}, "on_each_pair's_order": {"agree": 0, "disagree": 1}, "mean_difference": 0.38, "mean_absolute_difference_as_percent_of_the_mean_size": 47.2, "mean_absolute_difference_in_changes_between_members_as_percent_of_their_mean_size": 179.3}, "ωB97M-V against r²SCAN+rVV10": {"on_each_member's_sign": {"agree": 2, "disagree": 0}, "on_each_pair's_order": {"agree": 1, "disagree": 0}, "mean_difference": 0.03, "mean_absolute_difference_as_percent_of_the_mean_size": 3.7, "mean_absolute_difference_in_changes_between_members_as_percent_of_their_mean_size": 20.7}, "RPBE against r²SCAN+rVV10": {"on_each_member's_sign": {"agree": 1, "disagree": 1}, "on_each_pair's_order": {"agree": 0, "disagree": 1}, "mean_difference": 0.815, "mean_absolute_difference_as_percent_of_the_mean_size": 101.2, "mean_absolute_difference_in_changes_between_members_as_percent_of_their_mean_size": 382.8}}}]}